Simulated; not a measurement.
{"step": "hfac* → CHC(CF3)O* + CF3CO*", "abbreviations": {"hfac": "hexafluoroacetylacetonate, C5HO2F6"}, "face": "Rh(111)", "about": "Part of a network of reactions for the thermal atomic layer deposition of Rh on itself. The slab was cut from the crystal at rev-vdW-DF2's lattice (a = 3.811 Å), and is 6.6 Å thick, with its lowest 50% of atoms held. In rev-vdW-DF2's tests of this slab with Cl, CO and an adatom, a finer k-mesh than the energies' moved an energy of adsorption by up to 0.01 eV (0.6%), a wider cell (where the site was the same) by 0.04 eV (2.1%), and more held layers by 0.06 eV (3.0%), where the percentages are of those energies' mean size. The clean slab has no moment in rev-vdW-DF2, but r²SCAN+rVV10 has a magnetic state that is 3 meV an atom lower, which isn't used.", "method": "Plane-wave PAW DFT in our DFT code. rev-vdW-DF2 made the structures and vibrations, from starts that learned potentials proposed, and r²SCAN+rVV10, optB88-vdW and RPBE are single points on those structures. optB88-vdW is close kin to rev-vdW-DF2, so their agreement shows little, and RPBE has no dispersion, so it binds large fragments too weakly. A star marks what is adsorbed. Each fragment is alone in its cell on a clean face, where a film that grows is crowded and rough. Energies are electronic, with no zero-point energy unless they say so. The slab is Rh100, with its lowest 50 atoms held, in a cell of 1.57 nm² by 25 Å, with a dipole correction. Its k-mesh is 2×2 shifted for structures and 3×3 for energies, which are extrapolated from a Gaussian smearing of 0.2 eV. Each energy had a search for lower electronic states. rev-vdW-DF2's also tested for a magnet, and the other methods have spin only where it found one. Wavenumbers are with the slab held still, so by the reduced mass the stretch of a bond to one of its atoms is too low, by up to about half where that atom is much the lighter. Reactants and products are each at their lowest found, and apart, from runs that aren't among those timed here. Atoms count as bonded within 1.22 times the sum of their covalent radii plus 0.1 Å, and hollows of different stacking aren't told apart.", "search": "The learned potential PET-MAD began 18 scans and 40 guesses with the bonds half made, and refined the lowest, which it also tried at 24 other places. Another learned potential climbed from 32 copies of the lowest tops. DFT tried 2 of the lowest paths, and a lower one may exist. Moves between sites and conformers are taken to be faster than the step. One calculator jumped between all these structures, which is the likely cause of any warning on its trajectory's energy.", "known_errors": ["Against 15 barriers of small molecules on Ru, Rh, Ir and NiAl, derived from measurements (three are those of functionals that match molecular beams, one of them RPBE), the mean absolute error was 0.41 eV (46% of the mean size) in rev-vdW-DF2, 0.50 (55%) in r²SCAN+rVV10, 0.35 (39%) in optB88-vdW and 0.16 (18%) in RPBE. On average rev-vdW-DF2 put the 7 from the gas 0.56 eV (77%) too low, the 5 splittings on the surface 0.29 eV (31%) too low and the 3 recombinations 0.28 eV (22%) too high. In rev-vdW-DF2, 29 differences between them of over 0.2 eV (0.87 on average) were 58% off, and 86% had the right sign. So rev-vdW-DF2 missed our pass mark (0.2 eV and 25%, with differences under 50% off and 85% right in sign). RPBE met it. Trends between faces are barely tested. No measured case had a halogen, a precursor or a large ligand, or was on Mo or a silicide.", "A random 162 steps were searched again on PET-MAD alone, about three times as hard and from another seed. In rev-vdW-DF2 its top was over 0.1 eV lower (about 14% of a typical barrier) in 24, and that much higher in 11. Only 10 of the lower ones were converged saddles that lead to the products, and those were at most 0.5 eV lower.", "As a test of the program alone, VASP made r²SCAN+rVV10 single points on the same structures for 1099 steps of smaller fragments without spin. Its barriers differed from our DFT code's by a mean 0.004 eV (0.6% of their mean size), and by at most 0.03."], "outcome": "The top is a saddle that was converged on DFT's forces, with a negative curvature along its mode. DFT relaxations from its two sides gave the structures before and after it. Those could stop at 0.05 eV/Å, so either may be a shelf and no true minimum.", "top_above_the_reactants_eV": {"rev-vdW-DF2": 0.72, "r²SCAN+rVV10": 0.78, "optB88-vdW": 0.77, "RPBE": 0.6, "range": "0.18 eV, 25% of their mean size (0.06 eV without RPBE)"}, "reaction_energy_eV": {"rev-vdW-DF2": -0.02, "r²SCAN+rVV10": -0.02, "optB88-vdW": 0.06, "RPBE": -0.26, "range": "0.32 eV, of values near zero (0.08 eV without RPBE)", "signs": "differ, but only by RPBE's"}, "rates": {"about": "By transition-state theory, at kT/h over the highest in free energy of the top and the two sides, with no tunnelling, diffusion or count of equivalent paths. Where two fragments meet, a constant is per site, and is to be multiplied by both coverages. The adsorbate's atoms vibrate harmonically on a rigid slab, with imaginary modes and those under 50 cm⁻¹ raised to that, which understates the entropy of what is loosely bound.", "°C": [200, 300, 400], "forward": {"rev-vdW-DF2_zero_point_change_to_the_top_eV": -0.07, "rev-vdW-DF2_prefactor_over_the_top_at_300_°C_per_s": "2.2e+13", "log10_rate_constant_per_s": {"rev-vdW-DF2": [6.4, 7.7, 8.6], "r²SCAN+rVV10": [5.7, 7.1, 8.1], "optB88-vdW": [5.8, 7.2, 8.2], "RPBE": [7.7, 8.7, 9.5], "range": [2.0, 1.6, 1.4], "range_without_RPBE": [0.7, 0.6, 0.5]}}, "backward": {"rev-vdW-DF2_zero_point_change_to_the_top_eV": 0.02, "rev-vdW-DF2_prefactor_over_the_top_at_300_°C_per_s": "3.2e+12", "log10_rate_constant_per_s": {"rev-vdW-DF2": [4.4, 5.8, 6.8], "r²SCAN+rVV10": [3.7, 5.3, 6.3], "optB88-vdW": [4.7, 6.0, 7.0], "RPBE": [3.2, 4.8, 6.0], "range": [1.5, 1.2, 1.0], "range_without_RPBE": [1.0, 0.7, 0.7]}}}, "in_rev-vdW-DF2": {"apart": {"hfac*": "O to 1 Rh; C to 1 Rh (×3); O to 2 Rh", "CHC(CF3)O*": "C to 3 Rh; C to 1 Rh; O to 1 Rh", "CF3CO*": "O to 1 Rh; C to 2 Rh"}, "along_the_path": {"before": {"eV_against_the_top_on_the_structures_mesh": -0.46, "parting_C2–C3_Å": 1.48, "bonded": "O to 1 Rh (×2); C to 1 Rh (×2); C to 2 Rh"}, "top": {"eV_against_the_top_on_the_structures_mesh": 0.0, "parting_C2–C3_Å": 1.93, "bonded": "O to 1 Rh (×2); C to 1 Rh (×2); C to 2 Rh"}, "after": {"eV_against_the_top_on_the_structures_mesh": -0.77, "parting_C2–C3_Å": 2.83, "bonded": "O to 1 Rh (×2); C to 2 Rh (×2); C to 1 Rh"}}, "at_the_top": {"bonds_to_the_slab_Å": {"O1–Rh(s)": [2.11], "C2–Rh(s)": [2.01], "C3–Rh(s)": [2.11, 2.2], "C5–Rh(s)": [2.22], "O6–Rh(s)": [2.05]}, "own_bonds_Å": {"O1–C2": 1.27, "C2–C3": 1.93, "C3–C5": 1.46, "C5–O6": 1.32, "C5–C7": 1.54, "C7–F8": 1.35, "C7–F9": 1.35, "C7–F10": 1.36, "C2–C11": 1.55, "C11–F12": 1.35, "C11–F13": 1.35, "C11–F14": 1.35}, "bader_charge_e": -1.0, "bader_charges_e": {"O1": -1.02, "C2": 0.72, "C3": -0.27, "C5": 0.65, "O6": -0.98, "C7": 1.76, "F8": -0.61, "F9": -0.63, "F10": -0.64, "C11": 1.79, "F12": -0.64, "F13": -0.62, "F14": -0.61}, "work_function_eV": {"clean": 5.42, "with_it": 5.73}, "d_band_centre_of_the_bonded_atoms_when_clean_eV": -1.77, "largest_move_of_a_slab_atom_Å": 0.15, "wavenumbers_cm-1": "367i 40 47 51 54 62 75 122 147 171 179 219 229 277 287 355 388 438 452 466 492 509 551 560 579 632 659 699 764 862 878 1006 1071 1094 1099 1117 1138 1155 1248 1254 1323 2900", "structure_Å": "O1 0.00 0.00 2.08; C2 0.83 -0.96 1.97; C3 -0.05 -2.65 1.69; H4 -0.99 -2.32 2.16; C5 0.48 -3.92 2.14; O6 1.75 -4.28 2.02; C7 -0.24 -4.68 3.27; F8 0.31 -4.36 4.46; F9 -0.13 -6.02 3.12; F10 -1.56 -4.37 3.32; C11 1.83 -1.05 3.16; F12 2.83 -1.91 2.94; F13 2.37 0.17 3.36; F14 1.18 -1.42 4.28; Rh(s) -0.38 0.55 0.07; Rh(s) 1.04 -1.73 0.13; Rh(s) -0.37 -4.15 0.11; Rh(s) 2.34 -4.15 0.06"}}, "notes": ["Whatever has over nine atoms other than H is in a wider cell than the rest. Each energy is taken against its own cell's clean slab."], "run_times": ["a search for a fragment's poses with the learned potential PET-MAD (114 atoms): 926 s on 16 vCPUs (AMD EPYC).", "a search for a step's saddles with the learned potential PET-MAD (114 atoms): 505 s on 16 vCPUs (Intel Xeon).", "rev-vdW-DF2 search for a saddle and its ends in our DFT code, with the learned potential PET-MAD choosing the steps, 2 runs (114 atoms): 881 to 2,356 s each on 16 vCPUs (Intel Xeon).", "rev-vdW-DF2 relaxation of a slab in our DFT code (100 atoms): 59 s on 16 vCPUs (AMD EPYC).", "rev-vdW-DF2 single point on a slab in our DFT code, with a search for lower electronic states, 3 runs (100 to 114 atoms): 37 to 1,955 s each on 16 vCPUs (AMD EPYC, Intel Xeon).", "r²SCAN+rVV10 single point on a slab in our DFT code, with a search for lower electronic states, 2 runs (100 to 114 atoms): 352 to 576 s each on 16 vCPUs (AMD EPYC, Intel Xeon).", "optB88-vdW single point on a slab in our DFT code, with a search for lower electronic states, 2 runs (100 to 114 atoms): 75 to 273 s each on 16 vCPUs (AMD EPYC, Intel Xeon).", "RPBE single point on a slab in our DFT code, with a search for lower electronic states, 2 runs (100 to 114 atoms): 57 to 100 s each on 16 vCPUs (AMD EPYC).", "searches for saddles and their ends with a learned potential, and not DFT (114 atoms): 20 s on one shared H100.", "rev-vdW-DF2 force constants of an adsorbate by finite differences in our DFT code, 3 runs (114 atoms): 1,008 to 3,260 s each on 16 vCPUs (AMD EPYC, Intel Xeon)."]}